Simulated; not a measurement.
{"formula": "ScRuCu4", "space_group": "F-43m", "property": "Bader charges", "method": {"name": "r²SCAN, with Bader's analysis of the density", "program": "our DFT code", "known_error": "In our tests on over 100 crystals, our DFT code's and VASP's mean charges of an element differed by 0.01 e in the median, and by about 0.3 e at most, in perchlorates, where our DFT code's match a calculation with all the electrons."}, "notes": ["A Bader charge is not an oxidation state: in a salt it's usually smaller, and in an alloy it also counts how the atoms share the space.", "Our own script averages the atoms' charges, and gives any maximum of the density on a bond between two like atoms of a non-metal or metalloid to those atoms.", "Electrons between the atoms, as in an electride, count as an atom's unless the density has a maximum there."], "structure": {"cell": {"a": 6.81}, "sites": [["Sc", "4a", 0, 0, 0], ["Ru", "4c", 0.25, 0.25, 0.25], ["Cu", "16e", 0.6245, 0.6245, 0.6245]], "relaxed_in": "r²SCAN", "starting_structure": "a calculated one from the Alexandria database"}, "values": {"mean_charges_e": {"Sc": 1.62, "Ru": -0.66, "Cu": -0.24}, "mean_basin_volumes_Å3": {"Sc": 10.1, "Ru": 19.3, "Cu": 12.4}}, "ground_state": {"method": "r²SCAN", "program": "our DFT code", "energy_above_hull_meV_per_atom": 86, "magnetic_order": "none"}, "run_times": {"this_property": ["Our DFT code, r²SCAN single point with Bader charges (6 atoms, 10×10×10 k-mesh): 19 s on 4 vCPUs (Intel Xeon)."]}}